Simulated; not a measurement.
{"reaction": "[GaI(H₂O)₅]²⁺ + I⁻ ⇌ [GaI₂(H₂O)₄]⁺ + H₂O", "what": "Binding of I⁻, to give Ga(III) with 2 × iodide, at a net charge of +1", "ligand": {"name": "iodide", "as_a_neutral_molecule": "HI", "SMILES_without_its_movable_protons,_and_with_its_donors_numbered": "[I-:1]"}, "about": "An equilibrium in water at 25 °C and infinite dilution, of the sort that decides what wet etches, cleans and polishes dissolve and keep in solution. A complex here has one central atom, and is given in its lowest form found, with whatever number of bound waters that has. Ions and ligands are crossed to fill series, so many of these species would really precipitate, polymerise or react further, or form too slowly to be seen, and none of that is considered.", "series": ["Binding of I⁻, to give M(III) with 2 × iodide, at a net charge of +1", "Binding of L, with a charge of −1, to give Ga(III) with 2 × L, at a net charge of +1", "Binding of I⁻, to give Ga(III) with n × iodide, at a net charge of +3 − n"], "method": {"solvent": "There are two models of the water, both inside a continuum. The fuller one gives each solute 12 explicit outer waters, beyond any that are bound to its centre. The other has no outer waters. The continuum has no hydrogen bonds, and hydrates small or highly charged ions too weakly, so without outer waters a reaction that neutralises charge is often too favourable by many powers of ten.", "structures": "The learned potential OrbMol-v2, with a cheap continuum and corrections from DFT, searched the number of bound waters, the donors, the protons' places, the shape and the conformation. The lowest forms were then relaxed in B3LYP-D4 by PySCF, in C-PCM water with SMD's radii, with def2-SVP on H to F, def2-TZVP on heavier atoms (less the main groups' f functions), and diffuse functions on N, chalcogens and halogens. They were ranked by their free energy in ωB97M-V, the main method, less 8 kJ/mol for each bound water, which is our estimate of its gain from outer waters. The lowest was given outer waters, as were any close second and any likely form with one or two more bound waters, which may last only among outer ones. The lowest of those was then taken, by that method and the potential's vibrations, or by DFT's own where those were in doubt. It's used in every method. The model with no outer waters uses the form from which that cluster was begun, which needn't be its own lowest. Except under its clusters, a species is described below as it is with no outer waters.", "outer_waters": "The learned potential searched about 250 arrangements of the outer waters on that form, and B3LYP-D4 relaxed the whole of the likeliest cluster in which the solute keeps its protons and ligands. Its vibrations are from one-sided differences of DFT's forces, less the potential's estimate of their anharmonic error. A solute X has the chemical potential of X(H₂O)₁₂, less that of (H₂O)₁₂ at a twelfth of the liquid's concentration. One minimum so stands for the liquid's many arrangements. Bound waters may come off as it relaxes, which leaves more than 12 outer ones, and those further ones are subtracted at water's own chemical potential. The solute's conformation isn't searched again among the waters, so it may keep an inner hydrogen bond that they would really open. A free ligand, or an ion with only water's ligands, usually has the mean of two or three independent searches. Any CCSD(T) value with outer waters is ωB97M-V's, plus what CCSD(T) changes in the reaction without them, in which each proton is for this counted as H₃O⁺ less H₂O. There is none if a species has another form among the waters.", "free_energies": "All methods share the terms for nuclear motion: a rigid rotor with B3LYP-D4's unscaled harmonic vibrations, from differences of its forces, with Grimme's free-rotor entropy for modes under about 100 cm⁻¹. Small imaginary wavenumbers, which waters' nearly free turns often give, count as real. The terms include the spin's multiplicity and the symmetry number, which for a complex and its clusters is that of its donors on the nearest ideal polyhedron, halved if it's chiral and its ligand isn't. A linear complex has the whole molecule's, if that is larger. Other forms, conformers and orbital degeneracy aren't counted. Solutes are at 1 mol/L, and water is the pure liquid.", "energies": "Final energies are single points by PySCF, in the def2-TZVPD basis with density fitting, in SMD's continuum of water at 25 °C, with SMD18's radii for Br and I and at least 2 Å for each metal. Elements past Kr have def2's scalar-relativistic core potentials, and there is no other relativity, no spin–orbit coupling and no counterpoise correction. The second continuum is C-PCM, with 1.2 times the van der Waals radii (1.32 Å for H, and at least 2.4 Å for metals) and no surface tensions. The values in a vacuum are on the same structures. There most ions with two or more negative charges don't bind their last electrons, which only the basis holds in. CCSD(T) is a composite estimate of its basis limit in a vacuum, with ωB97M-V's solvation energy added: Hartree–Fock in quadruple zeta, MP2's correlation extrapolated from triple and quadruple zeta (both by PySCF), and Psi4's DLPNO-CCSD(T) less its local MP2 in triple zeta, with its normal cut-offs, but for a tight one on pairs and looser ones on triples. The bases are jun-cc-pV(n+d)Z for H, B to F and Al to Cl, cc-pwCVnZ for the d block, and aug-cc-pwCVnZ less its highest diffuse shell for the heavier p block, with core potentials from Cu on. The d block's outer cores and the heavier p block's d shells are correlated, and other cores are frozen. On 14 small reactions of ours, the local approximation was 0.014 eV (0.6% of their mean size) from canonical CCSD(T) on average, and at most 0.04 eV (3%), and bound every complex a little too weakly.", "water": "With outer waters, a water molecule's chemical potential is the step from (H₂O)₁₂ to (H₂O)₁₃, by the means of about 16 searches of each. Without them, it's that of one molecule in the continuum, at 55.34 mol/L.", "properties": "Charges, spins and Wiberg's bond orders are of ωB97M-V's orbitals in SMD, in intrinsic atomic orbitals that are built on the free atoms' Hartree–Fock orbitals. The frontier levels are that calculation's too, where the lowest empty one is often a diffuse state, and the dipole is about the centre of mass.", "tests": "Of 464 species that were searched again with twice the starts, 13 came out over 14 kJ/mol lower with outer waters, which is 2.5 powers of ten in a constant, and 13 as much higher. The largest fall was 25 kJ/mol. Of 925 searches of outer waters on ions that had several, 1 ended over 25 kJ/mol above their middle one, or the lower of two. Such a stray is left out, but wouldn't be noticed in a complex with a ligand, which nearly always has only one. In 189 reactions with no outer waters, ωB97M-V/def2-QZVPPD was 2.9 kJ/mol from the main method on average (4.2% of their free energies' mean size). In 189 reactions with no outer waters, ωB97M-V by Psi4 was 0.9 kJ/mol from the main method on average (1.3% of their free energies' mean size).", "runs": "The runs below include those on rival forms, whose warnings needn't apply to the forms that are used."}, "results": [{"model": "with 12 outer waters", "equation": "[GaI(H₂O)₅]²⁺ + I⁻ ⇌ [GaI₂(H₂O)₄]⁺ + H₂O", "known_error": "Against 553 binding constants that were measured, or follow from measured constants, ωB97M-V's values with 12 outer waters were 2.5 powers of ten off on average (50% of their mean size), with a mean error of +1.8. The other methods' average misses were: PBE0-D3(BJ) 3.3, r²SCAN-D4 2.9, CCSD(T) 2.5 (on 131). Between like-charged cases that differ only in the ion or the ligand, the 2741 changes were off by 67% of their measured mean size, and 92% of the 1754 of a power of ten or more had the right sign. Within one oxidation state, the 2708 changes were off by 67% of their measured mean size, and 92% of the 1736 of a power of ten or more had the right sign. The check of ωB97M-V, whose marks were 2 powers of ten, 50% and 85%, was missed. For the 270 with a ligand that we class, like this one, as binding by one donor, the mean error was +0.3, with a standard deviation of 1.9. For the 137 with this case's charges, the mean error was +1.3, with a standard deviation of 2.0. For the 7 with this ion, the mean error was +3.3, with a standard deviation of 3.2. For the 4 with this ligand, the mean error was −0.8.", "scatter": "Independent searches of one solute's outer waters scatter by about 6 kJ/mol, which here is a standard deviation of about 1.5 in the value.", "log₁₀ K of binding": {"ωB97M-V": -5.2, "PBE0-D3(BJ)": -4.1, "r²SCAN-D4": -5.1, "CCSD(T)": -4.1}, "agreement": "The 4 methods agree in sign, and span 1.1, or 21% of ωB97M-V's value. They share the structures and the model of the water, whose errors aren't in that spread."}, {"model": "with no outer waters", "equation": "[GaI(H₂O)₅]²⁺ + I⁻ ⇌ [GaI₂(H₂O)₄]⁺ + H₂O", "known_error": "Against 553 binding constants that were measured, or follow from measured constants, ωB97M-V's values with no outer waters were 9.3 powers of ten off on average (185% of their mean size), with a mean error of +9.3. The other methods' average misses were: PBE0-D3(BJ) 10.0, r²SCAN-D4 10.1, LC-ωPBE-D3(BJ) 10.4, CCSD(T) 9.1 (on 188). Between like-charged cases that differ only in the ion or the ligand, the 2741 changes were off by 121% of their measured mean size, and 93% of the 1754 of a power of ten or more had the right sign. Within one oxidation state, the 2708 changes were off by 120% of their measured mean size, and 93% of the 1736 of a power of ten or more had the right sign. The check of ωB97M-V, whose marks were 2 powers of ten, 50% and 85%, was missed. For the 270 with a ligand that we class, like this one, as binding by one donor, the mean error was +6.9, with a standard deviation of 5.1. For the 137 with this case's charges, the mean error was +7.7, with a standard deviation of 4.2. For the 7 with this ion, the mean error was +16.2, with a standard deviation of 8.6. For the 4 with this ligand, the mean error was +4.8.", "log₁₀ K of binding": {"ωB97M-V": 1.8, "PBE0-D3(BJ)": 3.1, "r²SCAN-D4": 1.9, "LC-ωPBE-D3(BJ)": 2.4, "CCSD(T)": 2.9}, "agreement": "The 5 methods agree in sign, and span 1.3, or 72% of ωB97M-V's value. They share the structures and the model of the water, whose errors aren't in that spread.", "in_another_continuum": {"ωB97M-V in C-PCM": 2.9}}], "free_energy's_parts_kJ_per_mol": {"ωB97M-V energy in a vacuum": -793.2, "ωB97M-V SMD solvation": 788.1, "B3LYP-D4 nuclear motion, with spin and symmetry": -5.1, "total with no outer waters": -10.2, "ωB97M-V change to the model with outer waters": 39.8, "total with 12 outer waters": 29.7}, "species": [{"species": "[GaI(H₂O)₅]²⁺", "spin": "singlet", "coordination_number": 6, "shape": "octahedral", "opposite_each_other": ["H₂O and H₂O", "H₂O and H₂O", "H₂O and I"], "bonds_to_the_centre": [{"donor": "I", "B3LYP-D4_lengths_Å": [2.617], "ωB97M-V_bond_orders": [0.9]}, {"donor": "H₂O", "B3LYP-D4_lengths_Å": [2.029, 2.039, 2.04, 2.046, 2.047], "ωB97M-V_bond_orders": [0.38, 0.37, 0.38, 0.36, 0.36]}], "ωB97M-V_charges_e": {"Ga": 1.11, "I": -0.32, "H₂O, on average": 0.24}, "most_positive_proton": {"on": "O", "ωB97M-V_charge_e": 0.454, "B3LYP-D4_bond_length_Å": 0.975}, "ωB97M-V_levels_eV": {"highest filled": -9.544, "lowest empty": 0.035}, "ωB97M-V_dipole_D": 22.33, "ωB97M-V_SMD_solvation_energy_kJ_per_mol": -1002.6, "CCSD_T1_diagnostic": 0.0103, "B3LYP-D4_zero_point_energy_kJ_per_mol": 330.8, "symmetry_number": 4, "searched": {"relaxations by the learned potential": 132, "constitutions ranked by DFT": 4, "forms that DFT began to relax": 6}, "its_clusters_with_outer_waters": [{"hydrogen_bonds_given_to_the_outer_waters": 8, "hydrogen_bonds_taken_from_them": 1, "ωB97M-V_charge_on_them_e": 0.76, "B3LYP-D4_bonds_to_the_centre_Å": {"I": [2.681], "H₂O": [1.989, 2.008, 2.015, 2.047, 2.069]}, "ωB97M-V_chemical_potential_less_that_with_no_outer_waters_kJ_per_mol": -51.2}]}, {"species": "I⁻", "spin": "singlet", "ωB97M-V_most_negative_donor's_charge_e": -1.0, "ωB97M-V_levels_eV": {"highest filled": -8.031, "lowest empty": 1.075}, "ωB97M-V_dipole_D": 0.0, "ωB97M-V_SMD_solvation_energy_kJ_per_mol": -234.9, "CCSD_T1_diagnostic": 0.0065, "B3LYP-D4_zero_point_energy_kJ_per_mol": 0.0, "symmetry_number": 1, "its_clusters_with_outer_waters": [{"hydrogen_bonds_given_to_the_outer_waters": 0, "hydrogen_bonds_taken_from_them": 4, "ωB97M-V_charge_on_them_e": -0.2, "ωB97M-V_chemical_potential_less_that_with_no_outer_waters_kJ_per_mol": -5.4}, {"hydrogen_bonds_given_to_the_outer_waters": 0, "hydrogen_bonds_taken_from_them": 5, "ωB97M-V_charge_on_them_e": -0.24, "ωB97M-V_chemical_potential_less_that_with_no_outer_waters_kJ_per_mol": -13.8}, {"hydrogen_bonds_given_to_the_outer_waters": 0, "hydrogen_bonds_taken_from_them": 4, "ωB97M-V_charge_on_them_e": -0.22, "ωB97M-V_chemical_potential_less_that_with_no_outer_waters_kJ_per_mol": -7.8}]}, {"species": "[GaI₂(H₂O)₄]⁺", "spin": "singlet", "coordination_number": 6, "shape": "octahedral", "opposite_each_other": ["H₂O and H₂O", "H₂O and I", "H₂O and I"], "bonds_to_the_centre": [{"donor": "I", "B3LYP-D4_lengths_Å": [2.656, 2.657], "ωB97M-V_bond_orders": [0.84, 0.84]}, {"donor": "H₂O", "B3LYP-D4_lengths_Å": [2.093, 2.096, 2.103, 2.104], "ωB97M-V_bond_orders": [0.34, 0.34, 0.33, 0.33]}], "ωB97M-V_charges_e": {"Ga": 0.81, "I, on average": -0.34, "H₂O, on average": 0.22}, "most_positive_proton": {"on": "O", "ωB97M-V_charge_e": 0.447, "B3LYP-D4_bond_length_Å": 0.974}, "ωB97M-V_levels_eV": {"highest filled": -8.982, "lowest empty": -0.012}, "ωB97M-V_dipole_D": 22.08, "ωB97M-V_SMD_solvation_energy_kJ_per_mol": -418.5, "CCSD_T1_diagnostic": 0.0103, "B3LYP-D4_zero_point_energy_kJ_per_mol": 266.7, "symmetry_number": 2, "searched": {"relaxations by the learned potential": 132, "constitutions ranked by DFT": 7, "forms that DFT began to relax": 6}, "other_forms": [{"form": "[GaI₂(H₂O)₃]⁺", "spin": "singlet", "shape": "trigonal bipyramidal", "donors": {"I": 2, "H₂O": 3}, "free_energy_above_it_with_no_outer_waters_kJ_per_mol": {"ωB97M-V": -0.1, "PBE0-D3(BJ)": -3.2, "r²SCAN-D4": 2.7, "LC-ωPBE-D3(BJ)": -5.5}}, {"form": "[GaI₂(H₂O)₂]⁺", "spin": "singlet", "shape": "tetrahedral", "donors": {"I": 2, "H₂O": 2}, "free_energy_above_it_with_no_outer_waters_kJ_per_mol": {"ωB97M-V": 6.9, "PBE0-D3(BJ)": -0.2, "r²SCAN-D4": 11.1, "LC-ωPBE-D3(BJ)": -3.0}}], "B3LYP-D4_harmonic_wavenumbers_cm⁻¹": "17 55 68 106 120 123 141 142 153 162 175 180 206 222 233 278 290 331 357 471 488 547 562 656 689 726 744 1586 1593 1607 1611 3703 3704 3707 3711 3776 3778 3779 3782", "B3LYP-D4_atoms_Å": "Ga 0.000 0.000 0.000; I -1.410 2.250 0.027; I 2.437 0.876 0.592; O -0.412 -0.480 1.998; O 0.306 0.107 -2.068; O 0.735 -1.965 -0.137; O -1.740 -1.082 -0.475; H 0.951 -0.532 -2.422; H 1.704 -2.048 -0.082; H -1.895 -1.880 0.063; H 0.114 -1.220 2.351; H -1.340 -0.712 2.185; H -2.567 -0.570 -0.438; H -0.496 -0.004 -2.609; H 0.469 -2.458 -0.935", "its_clusters_with_outer_waters": [{"hydrogen_bonds_given_to_the_outer_waters": 7, "hydrogen_bonds_taken_from_them": 3, "ωB97M-V_charge_on_them_e": 0.52, "B3LYP-D4_bonds_to_the_centre_Å": {"I": [2.704, 2.74], "H₂O": [1.984, 2.034, 2.057, 2.133]}, "ωB97M-V_chemical_potential_less_that_with_no_outer_waters_kJ_per_mol": -29.4}], "the_first_cluster's_B3LYP-D4_atoms_Å": "Ga 0.000 0.000 0.000; I -2.458 1.208 -0.056; I 1.262 1.902 1.451; O -0.404 -1.145 1.660; O 0.542 0.808 -1.786; O 1.636 -1.112 -0.146; O -0.924 -1.562 -1.120; H 0.978 0.200 -2.443; H 2.456 -0.976 0.408; H -0.416 -2.427 -1.186; H -0.102 -2.095 1.552; H -1.351 -1.188 1.981; H -1.788 -1.796 -0.741; H -0.149 1.274 -2.328; H 1.922 -1.561 -0.991; O 2.566 -2.410 -2.270; H 2.366 -1.770 -2.989; H 3.515 -2.310 -2.007; O 5.023 -2.022 -1.155; H 5.574 -2.806 -1.011; H 4.716 -1.752 -0.258; O 0.506 -3.648 1.420; H 0.524 -3.840 0.452; H -0.039 -4.343 1.820; O 0.475 -3.810 -1.312; H 1.299 -3.485 -1.750; H 0.126 -4.531 -1.857; O 1.417 -0.605 -3.944; H 0.491 -0.891 -4.106; H 1.522 0.215 -4.482; O 1.235 1.823 -5.263; H 1.837 2.511 -4.941; H 0.394 1.971 -4.775; O -2.905 -1.228 2.581; H -3.333 -2.089 2.442; H -3.391 -0.614 2.003; O 2.709 -2.817 2.971; H 2.033 -3.220 2.384; H 2.180 -2.185 3.512; O -1.090 1.725 -3.720; H -1.886 2.266 -3.614; H -1.398 0.802 -3.883; O -1.339 -0.995 -3.856; H -1.315 -1.240 -2.905; H -1.968 -1.600 -4.276; O 3.884 -1.147 1.229; H 4.194 -0.352 1.690; H 3.548 -1.769 1.935; O 1.013 -0.958 4.169; H 0.400 -1.371 4.797; H 0.495 -0.864 3.342"}], "run_times": ["a search by a learned potential (OrbMol-v2, with a cheap continuum), with single points and forces by B3LYP-D4 in C-PCM water in PySCF, 2 runs (15 to 17 atoms): 151 to 186 s each on 8 vCPUs (AMD EPYC).", "relaxation of the likeliest forms by B3LYP-D4 in C-PCM water, in PySCF, 2 runs (15 to 17 atoms): 446 to 704 s each on 8 vCPUs (AMD EPYC).", "a search by a learned potential (OrbMol-v2, with a cheap continuum), with single points by B3LYP-D4 in C-PCM water in PySCF (3 atoms): 18 s on 8 vCPUs (AMD EPYC).", "relaxation of the likeliest forms by B3LYP-D4 in C-PCM water, in PySCF (3 atoms): 17 s on 4 vCPUs (AMD EPYC).", "vibrations by B3LYP-D4 in C-PCM water, in PySCF, 2 runs (3 to 9 atoms): 5 to 511 s each on 4 vCPUs (AMD EPYC, Intel Xeon).", "def2-TZVPD single points in PySCF, in four functionals in SMD water, and in ωB97M-V also in C-PCM and a vacuum, 9 runs (1 to 17 atoms): 9 to 423 s each on 4 vCPUs (AMD EPYC, Intel Xeon).", "vibrations by B3LYP-D4 in C-PCM water, in PySCF, 3 runs (12 to 17 atoms): 207 to 261 s each on 16 vCPUs (AMD EPYC).", "a search of outer waters by a learned potential (OrbMol-v2, with a cheap continuum), 5 runs (37 to 53 atoms): 407 to 1,070 s each on 32 vCPUs (AMD EPYC).", "relaxation with outer waters by B3LYP-D4 in C-PCM water, in PySCF, 5 runs (37 to 53 atoms): 264 to 1,458 s each on 16 vCPUs (AMD EPYC, Intel Xeon).", "vibrations with outer waters by B3LYP-D4 in C-PCM water, in PySCF, 7 runs (37 to 53 atoms): 628 to 4,370 s each on 32 vCPUs (AMD EPYC).", "def2-TZVPD single points in PySCF, in three functionals in SMD water, 2 runs (51 to 53 atoms): 1,319 to 1,418 s each on 16 vCPUs (Intel Xeon).", "single point by B3LYP-D4 in C-PCM water, in PySCF (1 atoms): 11 s on 4 vCPUs (Intel Xeon).", "def2-TZVPD single points in PySCF, in three functionals in SMD water, 3 runs (37 atoms): 615 to 781 s each on 8 vCPUs (AMD EPYC)."]}